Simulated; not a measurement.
{"formula": "Al7S10", "space_group": "R32", "property": "electric field gradients and quadrupole couplings", "method": {"name": "r²SCAN", "program": "dft", "known_error": "In our tests on 74 crystals, 83 quadrupole couplings of various elements lay typically 10% from the measured ones, and within 25% four times in five, though small ones can be far off."}, "notes": ["The gradients are for atoms at rest. Vzz is the tensor's principal value of largest size. A coupling is the size of eQVzz/h, for the isotope's tabulated quadrupole moment Q (Stone, IAEA, INDC(NDS)-0833, 2021). A site's number counts its element's sites in the structure's order.", "The remaining notes are on the crystal's structure and ground state.", "The gap in r²SCAN is typically 20 to 30% too narrow, by our tests."], "caution": "Some of these results are doubtful; see the notes after them.", "structure": {"cell": {"a": 12.859, "c": 16.184}, "sites": [["Al", "6c", 0, 0, 0.0795], ["Al", "18f", 0.0087, 0.5931, 0.7491], ["Al", "18f", 0.0771, 0.8832, 0.273], ["S", "6c", 0, 0, 0.3213], ["S", "9d", 0.4255, 0, 0], ["S", "9e", 0.8112, 0, 0.5], ["S", "18f", 0.0325, 0.5694, 0.387], ["S", "18f", 0.0694, 0.1884, 0.135]], "relaxed_in": "r²SCAN", "starting_structure": "a guess, made by putting other elements into another crystal's structure, and relaxing or resizing it with learned potentials"}, "values": {"sites": {"Al1": {"Vzz_1e21_V_per_m2": -3.47, "asymmetry": 0.0, "Vzz_axis": "along c (towards a neighbouring Al)", "isotope": "27Al", "quadrupole_coupling_size_MHz": 12.3, "highest_NQR_line_MHz": 3.69}, "Al2": {"Vzz_1e21_V_per_m2": -2.16, "asymmetry": 0.87, "Vzz_axis": "towards a neighbouring S", "isotope": "27Al", "quadrupole_coupling_size_MHz": 7.67, "highest_NQR_line_MHz": 2.07}, "Al3": {"Vzz_1e21_V_per_m2": -2.49, "asymmetry": 0.24, "Vzz_axis": "towards a neighbouring S", "isotope": "27Al", "quadrupole_coupling_size_MHz": 8.83, "highest_NQR_line_MHz": 2.62}, "S1": {"Vzz_1e21_V_per_m2": -7.98, "asymmetry": 0.0, "isotope": "33S", "quadrupole_coupling_size_MHz": 13.4, "highest_NQR_line_MHz": 6.7}, "S2": {"Vzz_1e21_V_per_m2": -9.82, "asymmetry": 0.8, "isotope": "33S", "quadrupole_coupling_size_MHz": 16.5, "highest_NQR_line_MHz": 9.07}, "S3": {"Vzz_1e21_V_per_m2": -9.16, "asymmetry": 0.4, "isotope": "33S", "quadrupole_coupling_size_MHz": 15.4, "highest_NQR_line_MHz": 7.89}, "S4": {"Vzz_1e21_V_per_m2": -4.58, "asymmetry": 0.21, "isotope": "33S", "quadrupole_coupling_size_MHz": 7.68, "highest_NQR_line_MHz": 3.87}, "S5": {"Vzz_1e21_V_per_m2": -6.84, "asymmetry": 0.09, "isotope": "33S", "quadrupole_coupling_size_MHz": 11.5, "highest_NQR_line_MHz": 5.75}}}, "ground_state": {"method": "r²SCAN", "program": "dft", "energy_above_hull_meV_per_atom": 10, "magnetic_order": "none"}, "notes_on_the_results": {"notes": ["By Löwdin's projections, Al1's p orbital along the axis of Vzz holds 0.77 electrons, and the two across it 0.47 each on average; Al2's p orbital along the axis of Vzz holds 0.54 electrons, and the two across it 0.52 each on average; Al3's p orbital along the axis of Vzz holds 0.56 electrons, and the two across it 0.50 each on average. These counts move charge from anions to cations, so they compare only between sites with like neighbours, and to about 0.03 electron. In our tests such counts followed large changes of a gradient, but not always those of about 10%.", "Where the asymmetry is near 1, Vzz's sign and axis say little."]}, "run_times": {"this_property": ["r²SCAN single point with electric field gradients (34 atoms, 54 k-points): 15 s on 16 vCPUs (AMD EPYC).", "r²SCAN single point (34 atoms, 54 k-points): 16 s on 16 vCPUs (AMD EPYC).", "Together these used 8.3 vCPU-minutes."]}}